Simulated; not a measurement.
{"formula": "K3PrTm2Se6", "space_group": "C2/m", "property": "band gap", "method": {"name": "HSE06, without phonons or spin–orbit coupling", "program": "our DFT code", "known_error": "In our tests on six semiconductors with 4f electrons in the core, HSE06's gap was narrower than the measured one, mostly an edge of absorption, by 0.35 eV on average and by up to 0.6."}, "notes": ["Real 4f levels can lie within the gap, and absorb light below it.", "Coordinates of k are in the reciprocal axes of the conventional cell.", "The remaining notes are on the crystal's structure and ground state.", "Pr and Tm are calculated as trivalent, with their 4f electrons held in the core, so those moments and levels are left out. Their PAW files are pslibrary's, regenerated with an added f projector that was set by agreement with VASP.", "Tm's empty 4f level may really lie below the conduction band, and narrow the gap."], "values": {"band_gap_eV": 2.7, "gap_type": "indirect", "valence_top_at": "Γ", "conduction_bottom_at": "zone-boundary point k = (0, 1, 0)", "least_direct_gap_eV": 3.22, "least_direct_gap_at": "zone-boundary point k = (0.5, 0.5, −0.5)"}, "structure": {"cell": {"a": 7.26, "b": 12.579, "c": 7.938, "beta": 107.8}, "sites": [["K", "2a", 0, 0, 0], ["K", "4g", 0, 0.3364, 0], ["Pr", "2d", 0, 0.5, 0.5], ["Tm", "4h", 0, 0.167, 0.5], ["Se", "4i", 0.2223, 0, 0.7076], ["Se", "8j", 0.2431, 0.3266, 0.7085]], "relaxed_in": "r²SCAN+rVV10", "starting_structure": "a calculated one from the Alexandria database"}, "ground_state": {"method": "r²SCAN+rVV10", "program": "our DFT code", "energy_above_hull_meV_per_atom": 8, "band_gap_eV": 2.23, "magnetic_order_without_4f_moments": "none"}, "repeats": [{"of": "relaxation and ground state", "report": ["VASP relaxed K₃PrTm₂Se₆ again in r²SCAN+rVV10, from our DFT code's structure but with its own starting spins, with VASP's own PAW files and energies of the elements. Our DFT code's values are in brackets.", "It has space group C2/m, with a = 7.270 Å (7.260 Å), b = 12.590 Å (12.579 Å), c = 7.939 Å (7.938 Å), β = 107.79° (107.80°), and no atom shifted by more than 0.003 Å within the cell.", "Formation energy: −2.029 eV per atom (−2.033).", "Volume: 28.83 Å³ per atom (28.76).", "Gap in HSE06: 2.67 eV (2.70).", "Gap in r²SCAN+rVV10: 2.25 eV (2.23).", "For the gap, VASP ran HSE06 on a coarse k-mesh. Its gap is corrected by the change in our DFT code's from that mesh to the ground state's, which is under 0.01 eV.", "VASP holds the 4f electrons of Pr and Tm in the core too. The f projector that our DFT code uses there was set by agreement with VASP, so this repeat isn't wholly independent."], "run_times": {"this_calculation": ["The learned potential PET-OMat, finite-difference Hessian to precondition DFT's relaxation (12 atoms): 11 s on 4 vCPUs (AMD EPYC).", "Our DFT code, HSE06 single point with band energies (12 atoms, 8 k-points, bands at 3 k-points): 65 s on 16 vCPUs (Intel Xeon)."]}}], "run_times": {"this_property": ["Our DFT code, HSE06 single point with band energies (12 atoms, 30 k-points, bands at 4 k-points): 3.5 min on 16 vCPUs (Intel Xeon)."]}}